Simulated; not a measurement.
{"formula": "EuZnGeS4", "space_group": "Fddd", "property": "relaxed structure and ground state", "method": {"name": "LDA", "program": "dft", "in_general": "The crystal is relaxed with density functional theory in a plane-wave PAW code, using LDA, the local density approximation, with spin. DFT starts from a learned potential's guess (PET-MAD or PET-OMat) where that lies near the starting structure, and from the starting structure too where the guess goes far. A few collinear magnetic orders are tried wherever a moment survives, and the relaxation keeps the starting symmetry unless such an order lowers it. All this is at 0 K, for perfectly ordered crystals, without zero-point energy, spin–orbit coupling, a Hubbard U or long-range dispersion forces.", "caveats": ["The ground state's runs didn't search the filling of the open d or f shell, so a state of lower energy, perhaps with a gap, may have been missed.", "Its PAW files were made for PBE, and in tests two programs' LDA formation energies typically differed by 0.01 eV per atom, and by 0.02 in oxides.", "Its measured Zn–S and Ge–S bonds are about equally long, so Zn and Ge are probably mixed in the real crystal. Here they are ordered."]}, "caution": "Some of these results are doubtful; see the notes after them.", "values": {"volume_Å3_per_atom": 20.71, "density_g_per_cm3": 4.79, "formation_energy_eV_per_atom": -1.021, "band_gap_eV": 0.0, "magnetic_order": "antiferromagnetic", "net_spin_moment_μB_per_formula_unit": 0.0, "largest_atomic_spin_moment_μB": 6.65}, "structure": {"origin_choice": 2, "cell": {"a": 11.899, "b": 19.752, "c": 19.74}, "sites": [["Eu", "8a", 0.125, 0.125, 0.125], ["Eu", "8b", 0.125, 0.125, 0.625], ["Eu", "16g", 0.125, 0.125, 0.3722], ["Zn", "32h", 0.0825, 0.2996, 0.2463], ["Ge", "32h", 0.1327, 0.2589, 0.7542], ["S", "32h", 0.0095, -0.0017, 0.908], ["S", "32h", 0.0089, 0.2511, 0.664], ["S", "32h", -0.0044, 0.3427, 0.5001], ["S", "32h", 0.0134, 0.0849, 0.7506]], "relaxed_in": "LDA", "starting_structure": "a measured one from the Crystallography Open Database", "before_relaxation": {"space_group": "Fddd", "origin_choice": 2, "cell": {"a": 12.234, "b": 20.398, "c": 20.682}, "sites": [["Eu", "8a", 0.125, 0.125, 0.125], ["Eu", "8b", 0.125, 0.125, 0.625], ["Eu", "16g", 0.125, 0.125, 0.3732], ["Zn", "32h", 0.0862, 0.3041, 0.2498], ["Ge", "32h", 0.1241, 0.2625, 0.7505], ["S", "32h", 0.0007, 0, 0.9167], ["S", "32h", 0.0013, 0.2503, 0.667], ["S", "32h", 0.0044, 0.345, 0.4991], ["S", "32h", 0.0149, 0.0794, 0.7512]]}}, "measured": ["Measured at 296 K: a = 12.234 Å, b = 20.398 Å and c = 20.682 Å (Chi et al., RSC Advances, 2017; COD 7227463). The relaxed volume is 10.1% smaller. In the measured cell, the relaxed fractional coordinates put every atom within 0.22 Å of its measured place."], "notes_on_the_results": {"notes": ["Relaxed EuZnGeS₄: space group Fddd, 56 atoms in the primitive cell, 20.71 Å³ per atom, 4.79 g/cm³", "Neighbours: Eu1, Eu2 and Eu3 have 8 S at 2.88 to 3.03 Å. Zn has 4 S at 2.26 to 2.37 Å [ZnS₄, with angles of 98 to 128°]. Ge has 4 S at 2.20 to 2.34 Å [GeS₄ tetrahedron, angles 94 to 124°]. S1 has 2 Zn at 2.28 and 2.29 Å (75° apart) and 2 Eu at 2.92 and 2.99 Å. S2 has 2 Ge at 2.32 and 2.34 Å (86° apart) and 2 Eu at 2.95 and 3.03 Å. S3 and S4 have 1 Ge at 2.20 to 2.23 Å, 1 Zn at 2.26 to 2.37 Å (Ge–S–Zn 106 to 113°) and 2 Eu at 2.88 to 2.95 Å. The shortest Zn–Zn distance is 2.78 Å, Ge–Ge 3.18 Å, Zn–Ge 3.58 Å, Eu–Ge 3.60 Å and Eu–Zn 3.71 Å.", "DFT ends in this structure both from the starting structure and from a learned potential's guess.", "Formation energy: −1.021 eV per atom, from bcc Eu (space group Im-3m, antiferromagnetic in LDA), hcp Zn (space group P6_3/mmc), Ge (space group Fd-3m) and orthorhombic S₈ (space group Fddd).", "Magnetism: undecided, since the lowest states are too close to rank with confidence. One has a net moment of 1.7 μB per formula unit, and the results here are for another, which is antiferromagnetic, with no net moment. Spins are opposed in all of the Eu1–Eu3 pairs at 4.88 Å and in none of the Eu2–Eu3 pairs at 4.99 Å. The pairs that S bridges at over 140° are Eu–S–Eu at 5.77 Å (149 to 155°), half opposed. The moments within atomic spheres, whose radii are about 0.4 of each atom's shortest bond and so grow with it, are Eu1 ±6.58, Eu2 ±6.65, Eu3 ±6.61 μB.", "This is the lowest state found from 46 collinear starts. On the structure relaxed from parallel spins, rougher runs with fewer k-points give the states these energies in meV per Eu, by the share of pairs that are opposed: none of Eu1–Eu3 at 4.88 Å, all of Eu2–Eu3 at 4.99 Å, none of Eu1–Eu3 at 5.77 Å and all of Eu2–Eu3 at 5.77 Å, −4.2; this order (all of Eu1–Eu3 at 4.88 Å, none of Eu2–Eu3 at 4.99 Å, none of Eu1–Eu3 at 5.77 Å and all of Eu2–Eu3 at 5.77 Å), −4.1; half of Eu1–Eu3 at 4.88 Å, half of Eu2–Eu3 at 4.99 Å, half of Eu1–Eu3 at 5.77 Å and half of Eu2–Eu3 at 5.77 Å, −4.1; all of Eu1–Eu3 at 4.88 Å, all of Eu2–Eu3 at 4.99 Å, all of Eu1–Eu3 at 5.77 Å and all of Eu2–Eu3 at 5.77 Å, −3.4; parallel, 0. With the full k-points, and relaxed only where that promised a gain, this state lies 3.7 meV per Eu below parallel spins. Relaxing this order promised next to no gain, so its structure is the one to which the parallel start relaxed. The order that is lowest in the list ends 0.3 meV per Eu above this one. The list leaves out further states, from −3.9 up.", "Band gap (LDA): none, or under 0.05 eV, as the valence and conduction bands touch or nearly do. The density of states at the Fermi level, averaged over about 0.1 eV, is 0.77 per eV per atom. But LDA puts europium's filled 4f states too high, which often closes a gap. The electrons here nearly fill whole bands, so the real crystal may well be a semiconductor."], "on_the_method": {"caveats": ["The density of states at the Fermi level, averaged over about 0.1 eV, is 0.77 per eV per atom. But LDA puts europium's filled 4f states too high, which often closes a gap."]}}, "run_times": {"this_calculation": ["The learned potential PET-OMat, first guess at the structure, which DFT may not use (56 atoms): 8 s on 4 vCPUs (Intel Xeon).", "LDA single point (56 atoms, 2×2×2 k-mesh, spin-polarised): 62 s on 4 vCPUs (AMD EPYC).", "LDA single point, 52 runs (spin-polarised): from 21 s (56 atoms, 3×3×3 k-mesh, light settings) to 3.3 min (56 atoms, 105 k-points) on 16 vCPUs, summing to 53 min.", "LDA relaxation, 2 runs (56 atoms, spin-polarised, 7 steps): 88 s (16 k-points) and 2.0 min (32 k-points) on 16 vCPUs.", "LDA single point with band energies (56 atoms, 105 k-points, bands at 46 k-points, spin-polarised): 9.4 min on 16 vCPUs (Intel Xeon).", "Together these used 18 vCPU-hours."]}}